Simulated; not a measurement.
{"formula": "CuPS3", "space_group": "C2/m", "property": "band gap", "method": {"name": "HSE06, without phonons or spin–orbit coupling, but for the values that name the coupling", "program": "dft", "known_error": "In our tests on 80 compounds of Cu or Ag, HSE06 missed the measured gap by 0.35 eV on average, and was usually too narrow."}, "notes": ["HSE06's band edges were sought on its k-mesh, at points where the ground state's bands lie at or near their edges, and where its own levels pointed to a narrower gap. So a place that symmetry doesn't fix is usually taken from those bands, and is only rough.", "Coordinates of k are in the reciprocal axes of the conventional cell."], "values": {"band_gap_eV": 1.69, "gap_type": "indirect", "valence_top_at": "near k = (0, 0.67, 0)", "conduction_bottom_at": "zone-boundary point k = (1, 0, −0.5)", "least_direct_gap_eV": 2.12, "least_direct_gap_at": "zone-boundary point k = (1, 0, −0.5)", "band_gap_with_spin_orbit_eV": 1.69}, "measured": ["Measured on CuPS3 (P42/mnm): band gap 2.2 eV (298 K, UV-vis diffuse reflectance)."], "structure": {"cell": {"a": 10.544, "b": 6.463, "c": 7.76, "beta": 125.71}, "sites": [["Cu", "4g", 0, 0.2512, 0], ["P", "4i", 0.3574, 0, 0.2883], ["S", "4h", 0, 0.2598, 0.5], ["S", "4i", 0.1534, 0, 0.2556], ["S", "4i", 0.3476, 0, 0.0188]], "relaxed_in": "r²SCAN", "starting_structure": "a calculated one from the Alexandria database"}, "ground_state": {"method": "r²SCAN", "program": "dft", "energy_above_hull_meV_per_atom": 65, "band_gap_eV": 0.83, "magnetic_order": "none"}, "notes_on_the_results": {"notes": ["Spin–orbit coupling doesn't change the gap in r²SCAN on this structure, and so is taken not to change HSE06's.", "The remaining notes are on the crystal's structure and ground state.", "The crystal lies 65 meV per atom above another structure of this formula, one from the Materials Project in space group P4_2/mnm."]}, "run_times": {"this_property": ["HSE06 single point with band energies (10 atoms, 75 k-points, bands at 8 k-points): 16 s on 16 vCPUs (AMD EPYC).", "r²SCAN+SOC single point with band energies (10 atoms, 75 k-points, with a search for the band edges over many further k-points): 9 s on 16 vCPUs (AMD EPYC).", "Together these used 6.7 vCPU-minutes.", "Of these, the runs added for a study of the band edges with spin–orbit coupling (methods run: r²SCAN+SOC) used 2.4 vCPU-minutes.", "A calculation may also rest on runs that weren't added for it."]}}